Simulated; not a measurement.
{"material": "amorphous In₅₉Sn₂₄Si₁₇ oxide", "family": "amorphous oxide semiconductors", "design": {"base": "In", "second": "Sn", "second_percent": 24, "third": "Si", "third_percent": 17, "fourth": null, "fourth_percent": 0}, "nominal_atomic_percent": {"In": 21.81, "O": 63.03, "Si": 6.28, "Sn": 8.87}, "method": "One cell of this glass, which learned potentials quenched from the melt and DFT then relaxed. One cell's values scatter about the glass's. Springs kept the hot anions from pairing. So fast a quench leaves more disorder than a real glass has, and the composition may really crystallise or unmix. VASP then calculated the cells in r²SCAN+rVV10 at one k-point, without spin. A cell counts as relaxed if no force is over 0.15 eV/Å. A learned potential proposes how the ions follow a strain or a field, and directions in which it slides are pinned. That can leave one cell's modulus a fifth too high. The moduli are Voigt's averages, an upper bound. Neighbours are counted within 1.32 times the cation's usual distance to its three nearest anions, and their means are over the cations. The mean bond length averages each kind of bond's median. The formation energy is from the elements' crystals and molecules, whose runs had their own cutoff and k-meshes, with no correction. The electrons' responses are plain r²SCAN's. ε∞ is from our DFT code, by perturbation theory on a 3×3×3 mesh, with the cells as VASP had relaxed them. The ions' part of κ is VASP's, with Born charges from a finite field at one k-point. The spectrum is VASP's, of independent electrons on a 3×3×3 mesh, with the empty bands raised by HSE06's shift. Tauc's line is fitted where α is 30,000 to 200,000 per cm, and no gap is given where it ends well below the cells' lowest transitions. The index is at 633 nm, from our DFT code's ε∞, with that spectrum's dispersion.", "check_against_measurements": {"summary": "Against measurements on dense films and bulk glasses of oxides and oxynitrides, this method's mean error, and its root-mean-square error in a change, were: density 1% low and 5% (45 cases); Young's modulus 18% low and 21% (29 cases); index 1% high and 3% (34 cases); dielectric constant κ 3% low and 37% (76 cases); Tauc gap 13% low and 23% (31 cases, and 1 with no value). Over amorphous materials of all sorts, they were 1% high and 2% for 50 bond lengths, and 1% high and 13% for 53 coordination numbers. No formation energy or thermal conductivity was compared. Those cases had ε∞ from VASP's finite field at one k-point, so the index and κ with our DFT code's ε∞ haven't been compared with measurements.", "properties": {"density": {"bar": "met", "least_change_taken_as_resolved": "12%"}, "Young's modulus": {"bar": "missed, with an error in a change of 21% (23% among films), against a bar of 11% and 64% for predicting no change", "least_change_taken_as_resolved": "26%"}, "refractive index": {"bar": "missed, with an error in a change of 4.1% among films, against a bar of 3.5% and 19% for predicting no change", "least_change_taken_as_resolved": "7%"}, "dielectric constant κ": {"bar": "missed, with an error in a change of 37% (45% among films), against a bar of 15% and 90% for predicting no change", "least_change_taken_as_resolved": "57%"}, "mean bond length": {"bar": "missed, with an error in a change of 2.7% among films, against a bar of 2% and 22% for predicting no change", "least_change_taken_as_resolved": "4%"}, "mean coordination number": {"bar": "missed, with an error in a change of 13% (15% among films), against a bar of 10% and 69% for predicting no change", "least_change_taken_as_resolved": "17%"}}}, "atoms_in_the_cell": {"In": 22, "O": 63, "Si": 6, "Sn": 9}, "density_g_per_cm3": 6.041, "youngs_modulus_gpa": 107.775, "mean_coordination": 5.405, "mean_bond_length_angstrom": 2.068, "formation_energy_ev_per_atom": -1.976, "static_dielectric_constant": 11.919, "refractive_index": 2.033, "bulk_modulus_gpa": 97.446, "shear_modulus_gpa": 40.958, "electronic_dielectric_constant": 3.955, "hse06_gap_between_levels_at_gamma_ev": 2.439, "failures": [], "structure_from_the_learned_potential": {"cubic_cell_side_angstrom": 10.988, "positions_angstrom": {"In": [[4.874, 9.39, 10.467], [3.854, 7.76, 4.633], [2.669, 6.931, 9.09], [1.452, 10.655, 4.963], [10.009, 1.375, 9.756], [10.751, 10.546, 1.649], [0.024, 7.654, 2.945], [1.321, 2.17, 2.048], [6.67, 5.459, 3.362], [8.279, 2.453, 3.231], [10.521, 4.551, 5.039], [10.251, 4.634, 1.77], [8.119, 10.171, 3.762], [10.504, 6.032, 8.823], [7.342, 0.056, 0.433], [9.122, 1.144, 6.629], [2.502, 5.283, 2.678], [4.542, 2.155, 0.023], [3.79, 1.787, 6.829], [6.229, 0.232, 6.113], [0.433, 9.698, 8.451], [7.761, 3.682, 10.75]], "O": [[3.098, 5.842, 4.737], [5.449, 7.523, 3.343], [9.598, 9.211, 2.632], [1.427, 5.293, 9.288], [3.568, 5.594, 7.314], [9.423, 4.96, 10.47], [2.014, 9.765, 6.946], [4.599, 1.09, 4.779], [10.34, 3.088, 3.231], [1.215, 4.18, 1.091], [10.106, 6.654, 1.347], [6.662, 4.641, 7.717], [10.272, 2.804, 6.132], [6.416, 3.445, 3.852], [0.462, 5.624, 3.451], [2.744, 3.265, 3.18], [1.933, 1.448, 5.937], [5.416, 0.365, 10.648], [9.724, 10.194, 9.727], [2.638, 2.65, 8.352], [7.792, 10.586, 7.363], [7.043, 9.325, 10.187], [1.442, 4.353, 6.238], [1.036, 8.839, 1.292], [8.573, 5.427, 4.423], [3.818, 4.204, 10.658], [4.205, 8.139, 6.71], [5.446, 7.728, 0.664], [8.12, 4.122, 1.844], [4.864, 1.455, 2.184], [0.14, 3.057, 9.165], [9.924, 8.752, 7.254], [6.789, 5.559, 10.829], [7.545, 7.198, 2.044], [0.839, 7.76, 8.87], [3.991, 3.603, 5.643], [9.063, 7.465, 9.579], [3.655, 9.552, 1.409], [1.154, 0.358, 3.034], [10.177, 10.592, 5.343], [8.704, 8.323, 5.06], [2.518, 7.433, 2.797], [4.74, 5.143, 2.141], [10.975, 1.258, 0.626], [8.342, 0.601, 2.221], [6.142, 9.941, 4.481], [7.19, 7.556, 7.579], [3.288, 9.72, 4.26], [10.907, 0.735, 7.889], [6.167, 6.247, 5.533], [8.308, 1.735, 10.8], [6.345, 9.717, 1.998], [5.831, 2.09, 7.135], [9.812, 5.798, 6.831], [4.763, 6.738, 9.309], [8.232, 2.491, 8.111], [2.511, 1.932, 0.186], [6.081, 2.982, 9.658], [0.436, 8.439, 4.902], [7.895, 1.099, 4.905], [2.947, 7.136, 0.295], [3.398, 9.118, 9.04], [4.483, 10.765, 7.278]], "Si": [[2.982, 4.834, 6.001], [6.706, 3.049, 8.115], [10.083, 8.988, 5.654], [3.543, 9.463, 7.434], [6.18, 8.092, 2.049], [2.565, 8.313, 1.406]], "Sn": [[4.565, 2.811, 3.778], [8.134, 6.567, 6.03], [1.891, 3.573, 10.148], [8.444, 6.66, 0.267], [4.692, 10.647, 3.161], [4.817, 5.847, 0.204], [8.279, 9.083, 8.617], [5.495, 6.287, 7.478], [0.886, 2.543, 7.287]]}}, "structure_relaxed_by_dft": {"cubic_cell_side_angstrom": 10.946, "positions_angstrom": {"In": [[4.861, 9.316, 10.413], [3.799, 7.755, 4.625], [2.669, 6.913, 9.034], [1.431, 10.625, 4.918], [9.9, 1.433, 9.694], [10.659, 10.495, 1.534], [0.053, 7.643, 2.931], [1.276, 2.152, 2.039], [6.661, 5.433, 3.359], [8.26, 2.432, 3.223], [10.499, 4.527, 5.015], [10.206, 4.63, 1.75], [8.136, 10.121, 3.777], [10.487, 5.989, 8.813], [7.325, 0.028, 0.43], [9.097, 1.121, 6.598], [2.478, 5.263, 2.652], [4.52, 2.099, 10.929], [3.791, 1.798, 6.783], [6.211, 0.214, 6.097], [0.454, 9.682, 8.486], [7.698, 3.692, 10.744]], "O": [[3.061, 5.838, 4.713], [5.393, 7.489, 3.352], [9.566, 9.159, 2.603], [1.453, 5.273, 9.248], [3.577, 5.567, 7.295], [9.382, 4.934, 10.46], [1.977, 9.739, 6.913], [4.594, 1.097, 4.726], [10.312, 3.068, 3.203], [1.213, 4.179, 1.073], [10.069, 6.657, 1.342], [6.691, 4.637, 7.702], [10.233, 2.78, 6.092], [6.409, 3.424, 3.859], [0.459, 5.603, 3.435], [2.709, 3.236, 3.167], [1.928, 1.449, 5.902], [5.42, 0.33, 10.54], [9.661, 10.18, 9.759], [2.641, 2.614, 8.333], [7.757, 10.544, 7.372], [7.042, 9.209, 10.197], [1.439, 4.34, 6.23], [1.017, 8.83, 1.193], [8.566, 5.388, 4.41], [3.817, 4.171, 10.608], [4.176, 8.115, 6.695], [5.403, 7.682, 0.689], [8.068, 4.127, 1.87], [4.878, 1.459, 2.136], [0.129, 3.085, 9.108], [9.909, 8.75, 7.267], [6.755, 5.563, 10.792], [7.505, 7.165, 2.063], [0.839, 7.738, 8.861], [3.985, 3.6, 5.6], [9.056, 7.427, 9.537], [3.643, 9.525, 1.387], [1.075, 0.326, 2.991], [10.117, 10.533, 5.313], [8.696, 8.258, 5.062], [2.449, 7.433, 2.772], [4.709, 5.097, 2.152], [10.893, 1.302, 0.591], [8.319, 0.58, 2.219], [6.143, 9.881, 4.47], [7.174, 7.536, 7.556], [3.266, 9.711, 4.223], [10.867, 0.73, 7.879], [6.156, 6.196, 5.517], [8.226, 1.75, 10.798], [6.306, 9.683, 1.986], [5.844, 2.09, 7.089], [9.802, 5.772, 6.818], [4.768, 6.753, 9.277], [8.237, 2.455, 8.115], [2.493, 1.898, 0.188], [6.048, 2.98, 9.611], [0.468, 8.39, 4.906], [7.859, 1.094, 4.893], [2.935, 7.092, 0.286], [3.351, 9.117, 9.013], [4.454, 10.737, 7.234]], "Si": [[2.975, 4.825, 5.975], [6.71, 3.036, 8.088], [10.071, 8.929, 5.662], [3.504, 9.443, 7.403], [6.14, 8.059, 2.067], [2.537, 8.301, 1.366]], "Sn": [[4.555, 2.823, 3.717], [8.119, 6.514, 6.022], [1.887, 3.548, 10.111], [8.406, 6.67, 0.274], [4.698, 10.61, 3.142], [4.783, 5.818, 0.207], [8.259, 9.04, 8.605], [5.497, 6.267, 7.462], [0.886, 2.53, 7.259]]}}, "run_times": ["r²SCAN response to a field in our DFT code, 4 runs (100 to 103 atoms): 30 to 34 s each on one H100."]}